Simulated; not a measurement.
{"formula": "MnTiO3", "space_group": "R-3", "property": "relaxed structure and ground state", "method": {"name": "PBEsol", "program": "VASP 6.6.1", "in_general": "The crystal is relaxed with density functional theory in VASP, a plane-wave PAW code, using PBEsol, a GGA functional, with spin. DFT starts from a learned potential's guess (PET-MAD or PET-OMat) where that lies near the starting structure, and from the starting structure too where the guess goes far. A few collinear magnetic orders are tried wherever a moment survives, and the relaxation keeps the starting symmetry unless such an order lowers it. All this is at 0 K, for perfectly ordered crystals, without zero-point energy, spin–orbit coupling, a Hubbard U or long-range dispersion forces. VASP gives the energies, forces and stresses, and our own optimiser moves the atoms and the cell, with the stress corrected for the finite cutoff."}, "structure": {"cell": {"a": 5.072, "c": 14.085}, "sites": [["Mn", "6c", 0, 0, 0.1436], ["Ti", "6c", 0, 0, 0.3529], ["O", "18f", 0.0165, 0.3706, 0.9212]], "relaxed_in": "PBEsol", "starting_structure": "a measured one from the Crystallography Open Database", "before_relaxation": {"space_group": "R-3", "cell": {"a": 5.139, "c": 14.286}, "sites": [["Mn", "6c", 0, 0, 0.1398], ["Ti", "6c", 0, 0, 0.3522], ["O", "18f", 0.0133, 0.3759, 0.9241]]}}, "values": {"volume_Å3_per_atom": 10.46, "density_g_per_cm3": 4.79, "formation_energy_eV_per_atom": -2.44, "band_gap_eV": 1.13, "least_direct_gap_eV": 1.25, "magnetic_order": "antiferromagnetic", "net_spin_moment_μB_per_formula_unit": 0.0, "largest_atomic_spin_moment_μB": 3.82}, "measured": ["Measured at an unlisted temperature: a = 5.139 Å and c = 14.286 Å (Liferovich and Mitchell, Physics and Chemistry of Minerals, 2005; COD 9007384). The relaxed volume is 4.0% smaller. In the measured cell, the relaxed fractional coordinates put every atom within 0.06 Å of its measured place."], "notes_on_the_results": {"notes": ["Relaxed MnTiO₃: space group R-3, 10 atoms in the primitive cell, 10.46 Å³ per atom, 4.79 g/cm³", "Neighbours: Mn has 6 O (3 at 2.05 and 3 at 2.21 Å) [MnO₆ octahedron, angles 75 to 102°]. Ti has 6 O (3 at 1.88 and 3 at 2.08 Å) [TiO₆ octahedron, uneven bonds, angles 81 to 102°]. O has 2 Ti at 1.88 and 2.08 Å and 2 Mn at 2.05 and 2.21 Å. The shortest Mn–Ti distance is 2.95 Å, Ti–Ti 2.98 Å and Mn–Mn 3.00 Å.", "Formation energy: −2.440 eV per atom, from α-Mn (space group I-43m, taken as ferrimagnetic, unlike the real metal), ω-Ti (space group P6/mmm; PBEsol puts this form 14 meV per atom lower than hcp Ti) and O₂ molecules.", "Magnetism: antiferromagnetic, with no net moment. Spins are opposed in all of the Mn–Mn pairs at 3.00 Å and in all at 4.05 Å. The spins form alternating (012) layers, 1.6 to 2.1 Å apart. The moments within atomic spheres, whose radii are about 0.4 of each atom's shortest bond and so grow with it, are Mn ±3.82 μB.", "This is the lowest state found from eight collinear starts. On the structure relaxed from parallel spins, rougher runs with fewer k-points give the states these energies in meV per Mn, by the share of Mn–Mn pairs that are opposed: this order (all at 3.04 Å and all at 3.93 Å), −87; all at 3.04 Å and none at 3.93 Å, −81; 2/3 at 3.04 Å and none at 3.93 Å, −71; 2/3 at 3.04 Å and all at 3.93 Å, −63; parallel, 0. With each relaxed and with the full k-points, this state lies 95 meV per Mn below parallel spins. The list leaves out further states, from −48 up.", "Band gap (PBEsol): 1.13 eV, indirect, from a point near k = (0.42, −0.04, 0.76) to the zone-boundary point k = (0, 0.5, 1). The least direct gap is 1.25 eV, at a point near k = (0.49, −0.09, 0.7). Here k is in the reciprocal axes of the conventional cell."]}, "run_times": {"this_calculation": ["VASP, PBEsol single point, 7 runs (10 atoms, spin-polarised): from 35 s (128 k-points, light settings) to 70 s (6×6×6 k-mesh) on 16 vCPUs, summing to 5.5 min.", "VASP, PBEsol single point, 6 runs (20 atoms, spin-polarised, light settings): from 70 s (49 k-points) to 2.9 min (54 k-points) on 32 vCPUs, summing to 12 min.", "The learned potential PET-OMat, finite-difference Hessian to precondition DFT's relaxation, 3 runs (10 atoms): 9 to 12 s each on 4 vCPUs (Intel Xeon), summing to 33 s.", "VASP, PBEsol relaxation, 3 runs (10 atoms, spin-polarised): from 1.8 min (4×4×4 k-mesh, 4 steps) to 2.5 min (50 k-points, 4 steps) on 16 vCPUs, summing to 6.6 min.", "VASP, PBEsol single point with band energies (10 atoms, 6×6×6 k-mesh, bands at 173 k-points, spin-polarised): 4.0 min on 16 vCPUs (AMD EPYC).", "Together these used 11 vCPU-hours."]}}